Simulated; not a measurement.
{"formula": "BaWO4", "space_group": "I4_1/a", "property": "point defect", "of": {"defect": "interstitial H"}, "method": {"name": "HSE06 supercell at one k-point, with the atoms held where r²SCAN left them after a search in PBEsol, and corrected for its size", "program": "VASP 6.6.1, with our DFT code for the band gap and the permittivities, and pydefect 0.10.1 for the correction", "known_error": "Hydrogen's levels were 0.09 eV from measured ones on average in eight semiconductors, though in wide gaps it came out deep where a shallow state is also seen."}, "notes": ["Charges from +1 to −1 were calculated, in a supercell of 60 atoms whose images lie 10.9 Å apart. There, at one mean-value k-point, away from Γ, VASP relaxed twelve defect structures with PBEsol, and then, with r²SCAN, the best at each charge that the defect held. A relaxation stops, often at its first step in the second functional, once it is predicted to gain under 4 meV more in the first or 8 meV in the second, and that gain is counted. One that runs out of steps may have up to 50 meV left. The size correction (after Kumagai and Oba) uses a static permittivity of 7.6 to 9.2 by axis.", "Only its likeliest places were calculated, so a lower one may have been missed. Only the nearest neighbours are listed, so longer bonds may be left out.", "In such a compound of W, HSE06's gap may be too wide as well as too narrow, and the levels' depths err with it.", "The remaining notes are on the crystal's structure and ground state.", "In a wide-gap oxide of Ti, V, Nb, Ta, Mo or W, the gap in r²SCAN is typically 0 to 15% below the measured edge of absorption, by our tests."], "structure": {"origin_choice": 2, "cell": {"a": 5.644, "c": 12.683}, "sites": [["Ba", "4a", 0, 0.25, 0.125], ["W", "4b", 0, 0.25, 0.625], ["O", "16f", 0.125, 0.0197, 0.7036]], "relaxed_in": "r²SCAN", "starting_structure": "a calculated one from the Materials Project"}, "values": {"host_band_gap_eV": 6.32, "stable_charges": [1, -1], "transition_levels": [{"charges": "+1/-1", "above_valence_band_eV": 4.25, "below_conduction_band_eV": 2.07}]}, "ground_state": {"method": "r²SCAN", "program": "our DFT code", "energy_above_hull_meV_per_atom": 0, "magnetic_order": "none"}, "notes_on_the_results": {"notes": ["VASP then ran HSE06 on three of the defect's structures and on the perfect cell, with the atoms held. Those are the states that were stable in r²SCAN or might become so, and the hybrid hasn't tested any other charge. The valence-band top is the perfect cell's highest level, moved by r²SCAN's step from its k-point to the true top, and the gap of 6.3 eV is HSE06's by our DFT code. These values leave out spin–orbit coupling, which narrows the ground state's gap by 0.05 eV.", "As the Fermi level rises through the gap, the defect's charge goes from +1 to −1. (+1/−1) lies 4.25 eV above the valence-band top and 2.07 eV below the conduction-band bottom. It takes more than one electron at once (negative U), and there the charge 0 lies 0.40 eV higher.", "Counting from the valence-band top, the study from r²SCAN's energies, in the same gap, has (+1/−1) at 4.11 eV.", "At a charge of +1, it has 1 O at 1.06 Å. At a charge of −1, it has 1 W at 1.75 Å.", "The remaining notes are on the crystal's structure and ground state.", "The crystal's relaxation began in space group C2/c with 12 atoms in the primitive cell, and ended within 0.03 Å of the higher symmetry of space group I4_1/a."]}, "run_times": {"this_property": ["Our DFT code, r²SCAN single point, 2 runs (12 atoms): 8 s (45 k-points) and 17 s (180 k-points) on 4 vCPUs (AMD EPYC).", "Our DFT code, HSE06 single point with band energies (12 atoms, 32 k-points, bands at 6 k-points): 72 s on 16 vCPUs (AMD EPYC).", "Our DFT code, r²SCAN single point with band energies (12 atoms, 112 k-points, bands at 4 k-points): 10 s on 4 vCPUs (AMD EPYC).", "Our DFT code, r²SCAN DFPT Γ-point phonons, permittivity and Born charges with their ground state (12 atoms, 45 k-points, further k-points of its own for the field's response): 12 s on 16 vCPUs (AMD EPYC).", "pydefect, finite-size charge corrections, 14 runs: 2 to 3 s each on 4 vCPUs (AMD EPYC), summing to 31 s.", "Its runs, timed or not, include those on the perfect crystal, and the semilocal search for the defect's structures."]}}